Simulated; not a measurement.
{"formula": "CaPtH6", "space_group": "R-3m", "property": "electric field gradients and quadrupole couplings", "method": {"name": "r²SCAN", "program": "dft", "known_error": "In our tests on 74 crystals, 83 quadrupole couplings of various elements lay typically 10% from the measured ones, and within 25% four times in five, though small ones can be far off."}, "notes": ["The gradients are for atoms at rest. Vzz is the tensor's principal value of largest size. A coupling is the size of eQVzz/h, for the isotope's tabulated quadrupole moment Q (Stone, IAEA, INDC(NDS)-0833, 2021).", "Spin–orbit coupling is left out, which can move the gradients at and beside Pt. In our tests it moved some heavy elements' by next to nothing, and Bi's in Bi₂Se₃ by over half.", "Our tests had no ²H.", "The remaining notes are on the crystal's structure and ground state.", "The gap in r²SCAN is typically 20 to 30% too narrow, by our tests.", "With spin–orbit coupling a gap in r²SCAN is usually too narrow, so it needn't be nearer the real one than the gap without."], "caution": "The crystal's structure or ground state is in some doubt; see the notes after the results.", "values": {"sites": {"Ca": {"Vzz_1e21_V_per_m2": 0.73, "asymmetry": 0.0, "Vzz_axis": "along c", "isotope": "43Ca", "quadrupole_coupling_size_MHz": 0.716, "highest_NQR_line_MHz": 0.153}, "Pt": {"Vzz_1e21_V_per_m2": null}, "H": {"Vzz_1e21_V_per_m2": 1.31, "asymmetry": 0.17, "isotope": "2H", "quadrupole_coupling_size_MHz": 0.09, "highest_NQR_line_MHz": 0.072}}}, "structure": {"cell": {"a": 4.621, "c": 12.071}, "sites": [["Ca", "3a", 0, 0, 0], ["Pt", "3b", 0, 0, 0.5], ["H", "18h", 0.1652, 0.8348, 0.2424]], "relaxed_in": "r²SCAN", "starting_structure": "a calculated one, made by putting other elements into a structure from the Materials Project or the Crystallography Open Database and relaxing it with the learned potential PET-OMat"}, "ground_state": {"method": "r²SCAN", "program": "dft", "energy_above_hull_meV_per_atom": 18, "magnetic_order": "none"}, "notes_on_the_results": {"notes": ["In 10²¹ V/m², Vzz comes out as +2.36 (asymmetry 0.00) at Pt. That isn't given as a value, since it's what is left of large parts that cancel, on which our codes have disagreed.", "The remaining notes are on the crystal's structure and ground state.", "The crystal lies 18 meV per atom above another structure of this formula, one from our own calculations in space group F-43m."]}, "run_times": {"this_property": ["r²SCAN single point with electric field gradients (8 atoms, 8×8×8 k-mesh): 5 s on 4 vCPUs (Intel Xeon)."]}}